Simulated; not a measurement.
{"formula": "DySCl", "space_group": "P2_1/c", "property": "orbital make-up of the electronic states", "method": {"name": "r²SCAN, with Löwdin's projections of the states", "program": "our DFT code", "known_error": "In our tests on 61 crystals, our DFT code and VASP agreed within 0.05 eV on a centre and 1 point on a share nine times in ten, but another choice of orbitals often changes a share by 10 to 60% of itself, and typically moves a centre by 0.1 eV, or by 0.3 for an early metal's d and 0.7 for a metal's p."}, "notes": ["Our DFT code projects the states on free atoms' orbitals, made orthogonal by Löwdin's method, and our own script averages over energy, so counts and shares are approximate.", "A shell's centre is the mean energy of the middle 80% of its filled states, over all its element's atoms, and its marks are the means around their 10% and 90% points. Its count includes its share of the bonds, so a formally empty shell has one too.", "Energies are from the valence-band top, and states are counted down to −17 eV. A shell may have gaps between its marks, so its centre is a mean and needn't be a level. Weight in a distant band can pull a mark far out, and the centre too.", "The shares of the highest filled and the lowest empty state are means over any states that are degenerate with them. Those within 0.3 eV can differ, since a flatter band nearby can outweigh that state.", "The rest of the states lies in shells that aren't named, such as most elements' outer s, or in no orbital, as between the atoms. Most metals' empty p shells aren't projected on, so their neighbours' counts and shares take in part of that weight.", "The d shell of Dy is wide enough to take in part of the neighbours' states, so its weight in the filled states can be too high.", "The remaining notes are on the crystal's structure and ground state.", "Dy is calculated as trivalent, with its 4f electrons held in the core, so their moment and levels are left out. Its PAW file is pslibrary's, regenerated with an added f projector that was set by agreement with VASP.", "The gap in r²SCAN is usually too narrow, but the 4f levels that are left out, above all Pr's and Tb's, can really lie inside a wide gap, and make the real one narrower still."], "values": {"filled_shells": {"Dy 5d": {"electrons_per_atom": 1.7, "centre_eV": null, "lower_mark_eV": null, "upper_mark_eV": -0.9}, "S 3p": {"electrons_per_atom": 4.7, "centre_eV": -1.6, "lower_mark_eV": -3.2, "upper_mark_eV": -0.4}, "Cl 3p": {"electrons_per_atom": 5.4, "centre_eV": -3.16, "lower_mark_eV": -4.3, "upper_mark_eV": -1.8}}, "shares_within_0.3_eV_of_the_valence_band_top_percent": {"S 3p": 85, "Dy 5d": 10, "Cl 3p": 3, "the rest": 2}, "shares_within_0.3_eV_of_the_conduction_band_bottom_percent": {"Dy 5d": 84, "S 3p": 4, "Cl 3p": 3, "the rest": 8}, "shares_of_the_highest_filled_state_percent": {"S 3p": 87, "Dy 5d": 10, "Cl 3p": 2, "the rest": 2}, "shares_of_the_lowest_empty_state_percent": {"Dy 5d": 86, "S 3p": 4, "the rest": 10}}, "structure": {"cell": {"a": 6.625, "b": 6.656, "c": 6.798, "beta": 100.98}, "sites": [["Dy", "4e", 0.1887, 0.0445, 0.2937], ["S", "4e", 0.0637, 0.7426, 0.5121], ["Cl", "4e", 0.4376, 0.167, 0.6607]], "relaxed_in": "r²SCAN", "starting_structure": "a calculated one from the Materials Project"}, "ground_state": {"method": "r²SCAN", "program": "our DFT code", "energy_above_hull_meV_per_atom": 0, "magnetic_order_without_4f_moments": "none"}, "notes_on_the_results": {"notes": ["Part of Dy 5d lies far down, among the s bands, which pull its lower mark down to −12.3 eV, and can pull its centre too, which comes out at −3.61 eV, so neither is given as a value.", "The remaining notes are on the crystal's structure and ground state.", "Only estimates put some other structures of this formula higher, so one may still be lower. They rest on stored DFT results in our DFT code's r²SCAN+rVV10 and VASP's r²SCAN, shifted by a fit to the scale of our DFT code's r²SCAN. Only the shift depends on structures that a learned potential relaxed."]}, "run_times": {"this_property": ["Our DFT code, r²SCAN single point with density of states (12 atoms, 4×4×4 k-mesh, 9×9×9 k-mesh for the density of states): 39 s on 16 vCPUs (AMD EPYC)."]}}